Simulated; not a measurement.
{"formula": "Pd2P2O7", "space_group": "C2/m", "property": "Bader charges", "method": {"name": "r²SCAN, with Bader's analysis of the density", "program": "our DFT code", "known_error": "In our tests on over 100 crystals, our DFT code's and VASP's mean charges of an element differed by 0.01 e in the median, and by about 0.3 e at most, in perchlorates, where our DFT code's match a calculation with all the electrons."}, "notes": ["Sites are numbered by element in the order of the structure's list, and are given only where an element's atoms differ by 0.05 e or more.", "A Bader charge is not an oxidation state: in a salt it's usually smaller, and in an alloy it also counts how the atoms share the space.", "Our own script averages the atoms' charges, and gives any maximum of the density on a bond between two like atoms of a non-metal or metalloid to those atoms."], "caution": "The crystal's structure or ground state is in some doubt; see the notes after the results.", "structure": {"cell": {"a": 7.978, "b": 8.468, "c": 4.498, "beta": 113.31}, "sites": [["Pd", "4g", 0, 0.3137, 0], ["P", "4i", 0.1746, 0, 0.4175], ["O", "2c", 0, 0, 0.5], ["O", "4i", 0.342, 0, 0.7476], ["O", "8j", 0.1802, 0.1491, 0.2387]], "relaxed_in": "r²SCAN", "starting_structure": "a calculated one from the Alexandria database"}, "values": {"mean_charges_e": {"Pd": 1.08, "P": 3.89, "O": -1.42}, "charges_of_unlike_sites_e": {"O1": -1.64, "O2": -1.34, "O3": -1.41}, "mean_basin_volumes_Å3": {"Pd": 18.2, "P": 2.8, "O": 13.9}}, "ground_state": {"method": "r²SCAN", "program": "our DFT code", "energy_above_hull_meV_per_atom": 46, "magnetic_order": "none"}, "notes_on_the_results": {"notes": ["The remaining notes are on the crystal's structure and ground state.", "The crystal lies 46 meV per atom above another structure of this formula, one from the Materials Project in space group C2/c.", "In our tests on compounds of Rh, Ir, Pd, Pt or Au with oxygen or a halogen, so narrow a gap in r²SCAN was typically 45 to 65% narrower than HSE06's, which may itself be too wide."]}, "run_times": {"this_property": ["Our DFT code, r²SCAN single point with Bader charges (11 atoms, 288 k-points): 22 s on 4 vCPUs (AMD EPYC)."]}}